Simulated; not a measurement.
{"formula": "RbMnCl3", "space_group": "Pm-3m", "property": "magnetic ground state among collinear orders", "method": {"name": "r²SCAN+U (U = 1.7 eV on Mn)", "program": "dft", "known_error": "On oxides and halides with a U in our tests, it told rightly whether a magnet has a net moment or is an antiferromagnet in 158 of 184, missed measured ordered moments by 0.3 μB on average, and gave an order to 10 of 11 that really have none. Its competing phases and elements may have used one too. Put on one zero, their energies agreed within 0.13 meV per atom in nine of ten, but about one magnetic run in fifty ended in another state."}, "notes": ["The moments are spins alone, and a site's is that within a sphere whose radius is about 0.4 of its atom's shortest bond.", "In our tests on five chlorides and bromides, the gap in r²SCAN with a U was up to 1.5 eV too narrow."], "caution": "Some of these results are doubtful; see the notes after them.", "values": {"magnetic_order": "antiferromagnetic", "kind_of_order_is_decided_in_this_method": true, "net_moment_μB_per_formula_unit": 0.0, "site_moments_μB": {"Mn": [4.47, -4.47]}, "list_of_orders": [{"order": "the ground state's order (spins opposed in all of the Mn–Mn pairs at 5.07 Å)", "energy_meV_per_magnetic_atom": -39}, {"order": "spins opposed in 2/3 of the Mn–Mn pairs at 5.07 Å", "energy_meV_per_magnetic_atom": -28}, {"order": "spins opposed in 1/3 of the Mn–Mn pairs at 5.07 Å", "energy_meV_per_magnetic_atom": -15.6}, {"order": "parallel spins", "energy_meV_per_magnetic_atom": 0}]}, "structure": {"cell": {"a": 5.071}, "sites": [["Rb", "1a", 0, 0, 0], ["Mn", "1b", 0.5, 0.5, 0.5], ["Cl", "3c", 0, 0.5, 0.5]], "relaxed_in": "r²SCAN+U (U = 1.7 eV on Mn)", "starting_structure": "a calculated one from the Materials Cloud three-dimensional crystals database, as copied in the data set Massive Atomic Diversity"}, "ground_state": {"method": "r²SCAN+U", "program": "dft", "energy_above_hull_meV_per_atom": 0}, "notes_on_the_results": {"notes": ["By their coarse meshes of k-points, the list's energies can be several meV off.", "Spins are opposed in all of the Mn–Mn pairs at 5.07 Å and in none at 7.17 Å. The spins form alternating (111) layers, 2.9 Å apart. The pairs that Cl bridges at over 140° are Mn–Cl–Mn at 5.07 Å (180°), all opposed.", "This is the lowest state found from four collinear starts. The list's distances and energies, per Mn, are from rougher runs with fewer k-points, on the structure relaxed from parallel spins. With the full k-points, and relaxed only where that promised a gain, this state lies 38 meV per Mn below parallel spins. Relaxing this order promised next to no gain, so its structure is the one to which the parallel start relaxed."]}}